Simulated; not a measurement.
{"formula": "MgTiIn2", "space_group": "P4/mmm", "property": "magnetic moments under pressure", "method": {"name": "r²SCAN, from cells of slightly less and more volume with the shape and atoms relaxed, at 0 K", "program": "dft", "known_error": "In our tests of r²SCAN on three strongly magnetic metals, the net moment's fall with pressure was within 12% of the measured one in two of them, but three times too small in YFe₂, and in 29 crystals whose d ln m/d ln V was 1 or more, another meta-GGA found no magnetic order in half, and typically differed by a factor of two in the rest."}, "notes": ["The remaining notes are on the crystal's structure and ground state.", "r²SCAN can give a metal moments that are too large, or that the real one lacks, and can choose the wrong order."], "values": {"log_moment_slope_with_log_volume": 1.53, "hydrostatic_bulk_modulus_GPa": 72.6}, "structure": {"cell": {"a": 4.393, "c": 4.206}, "sites": [["Mg", "1a", 0, 0, 0], ["Ti", "1c", 0.5, 0.5, 0], ["In", "2e", 0, 0.5, 0.5]], "relaxed_in": "r²SCAN", "starting_structure": "a calculated one from the Alexandria database"}, "ground_state": {"method": "r²SCAN", "program": "dft", "energy_above_hull_meV_per_atom": 0, "magnetic_order": "antiferromagnetic"}, "notes_on_the_results": {"notes": ["With 2% less and more volume (steps of 0.02 in ln V), and the shape and atoms relaxed, in the same magnetic order, the pressure changes by +1.52 and −1.38 GPa, which is a bulk modulus of 72.6 GPa. Each 1% of volume changes a by 0.35% and c by 0.30%.", "The integral of the spin density's size, which is 0.46 μB per atom, changes by −3.08% when squeezed and by +3.04% when stretched, so d ln m/d ln V is 1.53."]}, "run_times": {"this_property": ["r²SCAN relaxation in a fixed cell, 7 runs (8 atoms, 512 k-points, spin-polarised, 1 step): 7 to 18 s each on 16 vCPUs (AMD EPYC), summing to 69 s."]}}